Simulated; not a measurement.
{"formula": "Ga3AlN4", "space_group": "Pm", "property": "phonon spectrum", "method": {"name": "harmonic phonons by finite displacements in r²SCAN", "program": "The DFT code for the forces and phonopy 4.13 for the interpolation, with our own scripts for the force constants and sums", "known_error": "In our tests of r²SCAN on insulators without moments, the highest optical frequency at Γ, without any longitudinal shift, was typically 1.3% from the measured one (91 crystals) and the entropy at 298 K 1.2% (62), with nine in ten within about 6 and 4%, but one soft polar mode was 30% too low."}, "notes": ["The force constants are from frozen waves at 10 distinct wavevectors, on a superlattice that is at least 10 Å across.", "The LO–TO splitting is from Born charges and ε∞ found by perturbation theory with r²SCAN.", "The optical frequencies at Γ are without the shift of the longitudinal modes.", "The sums over the modes are given whether or not the crystal survives to each temperature, and leave out anharmonicity and thermal expansion.", "An instability between the calculated wavevectors could be missed, as could a weak one to a uniform strain.", "The Debye temperature is that of a Debye spectrum with the same mean frequency, and can lie far from the usual one, which rests on the sound waves.", "The dispersion's lines are in the reciprocal axes of the conventional cell, and run from Γ up to the wave that doubles the primitive cell. A point with * is interpolated, which is least sure for the lowest branches, and can make a real mode imaginary. At ζ = 0 the longitudinal modes have their shift for that direction.", "Wavevectors q are in the reciprocal axes of the conventional cell.", "The remaining notes are on the crystal's structure and ground state.", "The gap in r²SCAN is typically 20 to 30% too narrow, by our tests."], "structure": {"cell": {"a": 5.139, "b": 3.163, "c": 5.477, "beta": 90.04}, "sites": [["Ga", "1a", 0, 0, 0], ["Ga", "1a", 0.4994, 0, 0.6653], ["Ga", "1b", 0.0001, 0.5, 0.4964], ["Al", "1b", 0.4987, 0.5, 0.1642], ["N", "1a", 0.3819, 0, 0.0055], ["N", "1a", 0.879, 0, 0.6653], ["N", "1b", 0.3798, 0.5, 0.4909], ["N", "1b", 0.8675, 0.5, 0.1642]], "relaxed_in": "r²SCAN", "starting_structure": "a calculated one from the Materials Project"}, "values": {"has_imaginary_modes": false, "highest_frequency_cm-1": 798, "optical_frequencies_at_gamma_cm-1": [144, 158, 163, 199, 252, 264, 318, 404, 413, 558, 566, 567, 567, 588, 605, 630, 656, 657, 699, 709, 716], "highest_longitudinal_frequency_at_gamma_cm-1": 798, "frequencies_at_zone_boundary_cm-1": {"q = (0, 0, 1/2)": [109, 117, 122, 136, 179, 213, 224, 241, 247, 292, 363, 398, 548, 564, 583, 598, 601, 636, 657, 657, 688, 701, 741, 789], "q = (1/2, 0, 0)": [111, 111, 124, 126, 178, 183, 190, 238, 246, 293, 391, 428, 563, 564, 573, 590, 602, 627, 636, 656, 700, 705, 732, 778], "q = (0, 1/2, 1/2)": [145, 154, 186, 204, 206, 239, 241, 302, 317, 372, 394, 466, 572, 592, 598, 605, 617, 644, 656, 671, 686, 697, 707, 724], "q = (1/2, 0, 1/2)": [153, 155, 156, 174, 176, 196, 204, 240, 273, 277, 363, 377, 573, 579, 592, 593, 607, 617, 648, 655, 709, 725, 742, 768], "q = (1/2, 1/2, 0)": [162, 167, 170, 204, 222, 231, 232, 296, 322, 383, 395, 473, 572, 582, 590, 638, 642, 646, 653, 681, 690, 696, 701, 722], "q = (1/2, 1/2, 1/2)": [172, 172, 173, 178, 178, 201, 232, 244, 346, 407, 414, 488, 580, 593, 604, 607, 609, 625, 651, 674, 693, 700, 703, 716], "q = (0, 1/2, 0)": [181, 195, 201, 206, 235, 242, 274, 277, 290, 364, 379, 448, 582, 605, 617, 627, 638, 654, 656, 668, 674, 689, 711, 727]}, "dispersion_cm-1": {"(ζ, 0, 0)": {"ζ = 0": [0, 0, 0, 144, 158, 163, 199, 252, 265, 318, 405, 419, 566, 567, 567, 583, 605, 624, 654, 657, 696, 704, 713, 792], "ζ = 1/8*": [34, 35, 71, 145, 156, 164, 195, 252, 254, 323, 407, 415, 566, 566, 568, 583, 605, 625, 651, 657, 697, 705, 715, 790], "ζ = 1/4*": [66, 67, 137, 143, 149, 167, 187, 233, 250, 325, 400, 418, 565, 565, 570, 585, 604, 626, 646, 657, 699, 706, 720, 786], "ζ = 3/8*": [94, 94, 135, 137, 174, 177, 193, 219, 247, 311, 393, 425, 564, 564, 572, 588, 603, 627, 639, 656, 700, 705, 728, 781], "ζ = 1/2": [111, 111, 124, 126, 178, 183, 190, 238, 246, 293, 391, 428, 563, 564, 573, 590, 602, 627, 636, 656, 700, 705, 732, 778]}, "(0, ζ, 0)": {"ζ = 0": [0, 0, 0, 144, 158, 163, 199, 253, 264, 318, 404, 413, 558, 566, 567, 588, 603, 630, 631, 656, 699, 709, 716, 792], "ζ = 1/8*": [55, 63, 103, 169, 171, 191, 203, 261, 286, 310, 398, 408, 562, 572, 586, 592, 619, 630, 638, 655, 694, 707, 713, 788], "ζ = 1/4*": [108, 121, 184, 197, 212, 214, 231, 256, 294, 351, 386, 399, 574, 587, 591, 623, 631, 638, 656, 661, 683, 701, 706, 774], "ζ = 3/8*": [154, 167, 210, 215, 232, 239, 251, 267, 290, 368, 380, 427, 581, 598, 609, 623, 636, 655, 661, 666, 677, 694, 702, 749], "ζ = 1/2": [181, 195, 201, 206, 235, 242, 274, 277, 290, 364, 379, 448, 582, 605, 617, 627, 638, 654, 656, 668, 674, 689, 711, 727]}, "(0, 0, ζ)": {"ζ = 0": [0, 0, 0, 144, 158, 163, 199, 252, 264, 318, 407, 414, 558, 566, 567, 579, 605, 611, 655, 657, 695, 709, 713, 797], "ζ = 1/8*": [30, 35, 65, 144, 165, 169, 193, 252, 266, 313, 402, 412, 556, 564, 570, 584, 605, 611, 656, 657, 694, 708, 718, 796], "ζ = 1/4*": [64, 66, 124, 141, 170, 177, 196, 250, 267, 301, 388, 407, 552, 564, 575, 596, 603, 614, 657, 659, 691, 706, 728, 794], "ζ = 3/8*": [93, 95, 132, 155, 176, 176, 222, 248, 255, 293, 372, 401, 549, 564, 580, 599, 601, 627, 657, 659, 689, 703, 737, 791], "ζ = 1/2": [109, 117, 122, 136, 179, 213, 224, 241, 247, 292, 363, 398, 548, 564, 583, 598, 601, 636, 657, 657, 688, 701, 741, 789]}}, "density_of_states": {"bin_width_cm-1": 40, "percent_of_modes": [0, 0, 2, 6, 12, 9, 5, 4, 1, 7, 2, 1, 0, 0, 13, 10, 10, 11, 4, 2]}, "mean_frequency_cm-1": 448, "mean_frequency_by_element_cm-1": {"Ga": 244, "Al": 431, "N": 606}, "debye_temperature_of_the_mean_frequency_K": 860, "widest_gap_cm-1": 60, "branch_groups": [{"branches": 12, "range_cm-1": [0, 488], "kinetic_energy_percent": {"Ga": 70, "Al": 18, "N": 11}}, {"branches": 12, "range_cm-1": [548, 798], "kinetic_energy_percent": {"N": 89}}], "zero_point_energy_meV_per_atom": 83.3, "vibrational_free_energy_meV_per_atom": {"50 K": 83, "100 K": 83, "200 K": 77, "298 K": 65, "600 K": -4, "1000 K": -148}, "vibrational_entropy_J_per_K_mol_atoms": {"50 K": 0.4, "100 K": 2.7, "200 K": 8.6, "298 K": 14.4, "600 K": 28.4, "1000 K": 40.2}, "isochoric_heat_capacity_J_per_K_mol_atoms": {"50 K": 1.4, "100 K": 5.5, "200 K": 12.2, "298 K": 16.8, "600 K": 22.3, "1000 K": 23.9}, "isochoric_specific_heat_at_298_K_J_per_g_K": 0.461, "mean_on_site_force_constant_N_per_m": {"Ga": 307, "Al": 338, "N": 318}, "rms_displacement_along_one_axis_at_298_K_Å": {"Ga": 0.057, "Al": 0.057, "N": 0.061}, "rms_displacement_along_one_axis_at_0_K_Å": {"Ga": 0.035, "Al": 0.042, "N": 0.048}, "rms_displacement_by_axis_at_298_K_Å": {"Ga": {"a": 0.058, "b": 0.056, "c": 0.057}, "Al": {"a": 0.058, "b": 0.057, "c": 0.057}, "N": {"a": 0.061, "b": 0.061, "c": 0.06}}}, "ground_state": {"method": "r²SCAN", "program": "dft", "energy_above_hull_meV_per_atom": 4, "magnetic_order": "none"}, "notes_on_the_results": {"notes": ["The zone's boundary is listed only where a wave doubles the cell. The softest mode there has 86% of its kinetic energy on Ga and 14% on N, and moves the atoms mostly along b. Ga moves furthest.", "The remaining notes are on the crystal's structure and ground state.", "An estimate puts this formula's other structure higher. It rests on a stored DFT result in the DFT code's r²SCAN."]}, "run_times": {"this_property": ["r²SCAN single point, 33 runs (8 atoms, 256 k-points): 13 to 18 s each on 4 vCPUs (AMD EPYC), summing to 8.6 min.", "r²SCAN single point, 144 runs: from 7 s (16 atoms, 128 k-points) to 36 s (32 atoms, 64 k-points) on 16 vCPUs (AMD EPYC), summing to 33 min.", "r²SCAN DFPT permittivity and Born charges with their ground state (8 atoms, 168 k-points, further k-points of its own for the field's response): 1.9 min on 4 vCPUs (AMD EPYC 7571).", "phonopy, phonon spectrum and thermal properties from given force constants (8 atoms): 4 s on 4 vCPUs (AMD EPYC).", "phonopy, phonon density of states from given force constants (8 atoms): 2 s on 4 vCPUs (Intel Xeon).", "phonopy, phonon dispersion from given force constants (8 atoms): 3 s on 4 vCPUs (AMD EPYC).", "Together these used 9.5 vCPU-hours."]}}